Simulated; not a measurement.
{"material": "amorphous SiO₂/largely crystalline HfO₂ with an oxide layer of 75% U and 25% B", "family": "dipole layers between amorphous silica and largely crystalline hafnia", "design": {"dopant": "U", "codopant": "B", "share": 25}, "added_cations_1e14_per_cm2": {"B": 1.81, "U": 5.44}, "method": "Learned potentials made this structure. NEP89 quenched the two films, and PET-MAD relaxed them, and then, with every mass set to 25 u, melted the middle of the stack at 5000 K, held it at 3200 K for 4.5 ps, cooled it to 1400 K in 9 ps and then to 100 K, and relaxed it. r²SCAN at 500 eV (PAW, Γ point, dipole correction) then relaxed it for up to 12 steps, towards 0.12 eV/Å. Atoms tagged 0 stayed where the potentials put them, and those tagged 2 moved as one body. The undoped stacks' and crystalline oxides' values were calculated beforehand in the DFT code, with the same PAW files. A threshold shift is the vacuum step of a blank, which is the same stack with a layer of HfO₂, less this stack's.", "check_against_measurements": "This method missed its check: for six elements, differences between mean shifts were 0.32 V off, where 0.25 was allowed and predicting no change gives 0.44. That supports a large change's direction, and not its size. The other quantities are unchecked. No measured shift was compared for B. No measured shift was compared for U.", "limits": "There is no silicon channel, gate metal or fixed charge, and the layer was put at the interface by hand. The potentials have no explicit long-range electrostatics. PET-MAD's energies favour large dipoles more than r²SCAN's do, so it probably exaggerates differences between layers. The slab's free faces can set its gap. The melt's height is fixed by an assumed volume for each oxide, which the added thickness mostly repeats.", "note": "This is one small glass. Its step scatters from glass to glass by 0.6 to 1.2 V, depending on the layer, so only the mean of many is a prediction. A state's shares are as the DFT code divides it among the atoms, and another division would give other shares.", "zero_of_the_shifts": "The blank only adds HfO₂ to HfO₂, which should shift nothing, yet its vacuum step lies 0.26 ± 0.05 V from that of the stack with no layer, for an unknown cause. So the zero of these shifts is unsure by about that much, and those from the blank were mostly more negative than the measured ones.", "threshold_shift_of_all_cells_V": {"mean": -0.336, "standard_error": 0.064, "cells": 117, "mean_from_the_stack_with_no_layer": -0.076}, "r2SCAN": {"vacuum_step_hafnia_less_silica_eV": -1.225, "slab_gap_eV": 1.558, "highest_filled_state_shares": {"Si": 0.0, "O": 0.94, "Hf": 0.05, "U": 0.02, "B": 0.0}, "lowest_empty_state_shares": {"Si": 0.0, "O": 0.09, "Hf": 0.0, "U": 0.9, "B": 0.0}, "threshold_shift_V": -0.38, "largest_force_left_eV_per_angstrom": 0.264, "dopants": {"B": {"effective_coordination_number": 2.96, "oxygen_bond_angstrom": 1.371, "share_of_its_oxygens_on_Si": 0.5, "share_of_its_oxygens_on_Hf": 0.67}, "U": {"effective_coordination_number": 4.43, "oxygen_bond_angstrom": 2.012, "share_of_its_oxygens_on_Si": 0.26, "share_of_its_oxygens_on_Hf": 0.63}}, "Si_O_Si_bridges": 39, "oxygens_on_one_Si": 18, "O_O_bonds": 0}, "structure_from_the_learned_potentials": {"cell_angstrom": [10.5, 10.5, 30.0], "elements": "Si Si O O Si O O Si O Si Si Si O O O O Si Si O O O O Si O O O O O Si O Si O O O O O Si O Si O Si O O O O O O O O O Si O Si Si Si Si O Si O O O O O Si Si O O O O O O Si O Hf O Hf O O O O O O O O O Hf O Hf Hf O O O O O O Hf Hf O Hf Hf O O O O O O Hf Hf O Hf Hf Hf O O Hf O Hf O O Hf O Hf O O Hf Hf O Hf O O O O O O Hf O O O O Hf O Hf O O O O O U O O O U O O O O U U O O B U O U O O O O O B O O O", "tags": "01100001000110100010110101011010010101101011100000010111000111101101010122212111112121121221121211112112222111212221222222221211222111221122111111111111111111111111111111111", "positions_angstrom": [[4.136, 7.156, 6.339], [3.852, 1.097, 17.434], [4.753, 4.33, 14.783], [8.192, 3.64, 8.658], [0.783, 10.255, 5.991], [3.46, 0.611, 9.023], [5.888, 6.121, 8.558], [1.915, 5.683, 11.271], [10.328, 5.417, 7.936], [1.398, 2.364, 6.485], [1.23, 7.497, 5.91], [5.792, 5.54, 14.284], [7.474, 7.694, 10.977], [1.045, 3.868, 6.061], [2.942, 2.684, 10.291], [9.166, 0.664, 8.856], [3.33, 0.616, 7.416], [4.938, 7.411, 8.955], [6.264, 4.999, 12.808], [4.761, 0.127, 6.877], [1.115, 0.804, 10.144], [2.415, 6.684, 12.428], [5.347, 4.935, 7.536], [1.003, 9.021, 18.064], [4.253, 4.158, 8.445], [6.195, 7.247, 17.415], [7.31, 9.97, 7.092], [8.207, 0.043, 14.108], [8.895, 7.01, 10.723], [4.71, 5.647, 6.22], [8.733, 3.823, 10.18], [0.608, 2.029, 7.866], [0.932, 1.259, 5.356], [5.404, 9.079, 12.258], [3.703, 7.352, 7.898], [3.302, 5.116, 10.686], [5.804, 9.42, 7.161], [5.463, 3.633, 10.641], [6.294, 3.588, 12.015], [8.168, 1.87, 6.711], [10.475, 1.551, 9.283], [9.794, 10.191, 6.588], [1.005, 4.564, 12.022], [7.431, 0.483, 11.634], [9.861, 7.531, 11.936], [0.265, 6.257, 5.467], [1.03, 7.616, 7.54], [5.348, 8.243, 6.092], [2.071, 10.156, 7.01], [5.714, 8.797, 8.664], [7.937, 3.423, 7.084], [10.004, 2.82, 10.196], [8.584, 0.428, 7.335], [2.714, 1.083, 10.373], [3.989, 3.862, 10.006], [0.111, 8.849, 12.62], [6.418, 3.913, 6.907], [10.377, 4.962, 6.374], [2.784, 7.264, 5.482], [4.224, 7.593, 10.403], [1.161, 6.355, 9.991], [7.863, 3.216, 11.514], [3.39, 0.451, 11.688], [0.256, 6.779, 8.705], [1.253, 3.405, 13.14], [1.844, 2.345, 20.094], [2.973, 2.084, 6.786], [9.482, 7.557, 9.294], [0.846, 8.879, 5.14], [8.9, 5.371, 10.589], [8.918, 4.305, 6.129], [4.095, 4.015, 16.224], [3.636, 0.346, 24.796], [10.256, 7.344, 23.332], [6.122, 2.094, 23.032], [7.826, 5.665, 20.784], [6.119, 5.593, 23.039], [9.111, 7.361, 16.738], [5.652, 9.212, 19.357], [4.697, 3.722, 21.22], [7.506, 0.471, 20.245], [7.451, 7.503, 21.23], [0.87, 9.092, 23.04], [2.804, 4.678, 19.378], [0.868, 5.594, 23.046], [4.872, 8.693, 15.556], [2.597, 9.913, 19.586], [2.343, 2.095, 24.424], [8.918, 8.961, 15.487], [8.884, 3.843, 24.801], [8.845, 2.099, 22.837], [7.563, 3.507, 20.7], [4.612, 0.376, 21.266], [3.598, 2.101, 22.84], [9.816, 2.348, 18.763], [10.255, 3.844, 23.329], [3.715, 2.065, 20.611], [7.015, 5.479, 15.335], [0.903, 3.824, 19.268], [8.485, 9.093, 20.746], [6.12, 9.093, 23.037], [9.885, 0.396, 21.167], [8.741, 6.003, 19.101], [3.596, 9.092, 22.844], [3.634, 3.843, 24.799], [8.842, 5.593, 22.844], [2.342, 5.592, 24.429], [10.154, 7.608, 18.522], [4.408, 1.771, 18.782], [6.795, 10.052, 18.025], [2.341, 9.092, 24.427], [8.914, 1.494, 12.919], [8.884, 0.346, 24.791], [8.883, 7.344, 24.802], [7.591, 9.092, 24.425], [10.087, 7.903, 20.583], [10.259, 0.344, 23.324], [6.443, 3.842, 24.85], [3.593, 5.593, 22.842], [7.592, 2.095, 24.421], [3.633, 7.343, 24.797], [5.008, 0.344, 23.326], [6.445, 0.346, 24.85], [1.193, 3.842, 24.856], [4.305, 5.596, 20.489], [7.59, 5.592, 24.427], [4.828, 7.317, 21.357], [4.12, 9.016, 20.487], [1.196, 0.345, 24.85], [1.193, 7.346, 24.86], [6.442, 7.344, 24.853], [4.829, 10.377, 17.008], [6.941, 9.218, 16.182], [5.298, 0.133, 14.422], [5.005, 3.843, 23.325], [8.845, 9.09, 22.842], [7.454, 1.44, 17.581], [9.598, 0.235, 16.411], [0.871, 2.096, 23.037], [5.005, 7.342, 23.326], [10.201, 3.833, 20.978], [2.887, 6.291, 17.776], [2.327, 0.496, 17.508], [0.903, 3.91, 14.666], [2.531, 4.604, 16.26], [1.554, 9.028, 11.949], [2.514, 0.902, 14.573], [8.768, 2.014, 20.61], [4.002, 2.375, 16.317], [3.444, 7.203, 19.404], [6.146, 5.529, 19.68], [7.214, 5.773, 17.403], [5.79, 2.363, 12.939], [4.709, 4.975, 17.351], [10.47, 8.711, 14.22], [8.485, 9.043, 18.709], [3.549, 8.433, 12.208], [4.041, 1.434, 13.75], [7.811, 8.019, 13.861], [0.922, 6.017, 18.252], [1.948, 9.954, 18.381], [9.116, 2.14, 16.696], [5.166, 7.02, 14.31], [7.501, 9.281, 12.48], [0.242, 2.189, 12.847], [9.701, 10.133, 12.147], [3.419, 8.985, 14.066], [2.833, 3.018, 13.084], [8.748, 2.489, 14.762], [1.31, 3.966, 15.951], [3.518, 7.728, 16.595], [8.14, 4.116, 17.275], [0.628, 3.442, 16.997]]}, "structure_after_r2SCAN": {"cell_angstrom": [10.5, 10.5, 30.0], "elements": "Si Si O O Si O O Si O Si Si Si O O O O Si Si O O O O Si O O O O O Si O Si O O O O O Si O Si O Si O O O O O O O O O Si O Si Si Si Si O Si O O O O O Si Si O O O O O O Si O Hf O Hf O O O O O O O O O Hf O Hf Hf O O O O O O Hf Hf O Hf Hf O O O O O O Hf Hf O Hf Hf Hf O O Hf O Hf O O Hf O Hf O O Hf Hf O Hf O O O O O O Hf O O O O Hf O Hf O O O O O U O O O U O O O O U U O O B U O U O O O O O B O O O", "tags": "01100001000110100010110101011010010101101011100000010111000111101101010122212111112121121221121211112112222111212221222222221211222111221122111111111111111111111111111111111", "positions_angstrom": [[4.136, 7.156, 6.339], [3.733, 1.158, 17.324], [4.616, 4.388, 14.64], [8.192, 3.64, 8.658], [0.783, 10.255, 5.991], [3.46, 0.611, 9.023], [5.888, 6.121, 8.558], [1.893, 5.716, 11.249], [10.328, 5.417, 7.936], [1.398, 2.364, 6.485], [1.23, 7.497, 5.91], [5.646, 5.588, 14.127], [7.313, 7.627, 10.814], [1.045, 3.868, 6.061], [2.813, 2.704, 10.217], [9.166, 0.664, 8.856], [3.33, 0.616, 7.416], [4.938, 7.411, 8.955], [6.142, 5.026, 12.672], [4.761, 0.127, 6.877], [1.081, 0.779, 10.122], [2.428, 6.683, 12.422], [5.347, 4.935, 7.536], [0.81, 9.174, 17.983], [4.253, 4.158, 8.445], [5.989, 7.352, 17.125], [7.31, 9.97, 7.092], [7.997, 0.039, 13.907], [8.782, 7.025, 10.597], [4.71, 5.647, 6.22], [8.72, 3.837, 10.168], [0.608, 2.029, 7.866], [0.932, 1.259, 5.356], [5.358, 9.211, 12.437], [3.703, 7.352, 7.898], [3.255, 5.12, 10.647], [5.804, 9.42, 7.161], [5.341, 3.499, 10.648], [6.214, 3.56, 11.987], [8.168, 1.87, 6.711], [10.459, 1.558, 9.273], [9.794, 10.191, 6.588], [0.89, 4.651, 11.938], [7.371, 0.463, 11.442], [9.635, 7.752, 11.798], [0.265, 6.257, 5.467], [1.03, 7.616, 7.54], [5.348, 8.243, 6.092], [2.071, 10.156, 7.01], [5.714, 8.797, 8.664], [7.937, 3.423, 7.084], [9.98, 2.821, 10.198], [8.584, 0.428, 7.335], [2.662, 1.098, 10.33], [3.912, 3.844, 9.977], [0.034, 8.984, 12.492], [6.418, 3.913, 6.907], [10.377, 4.962, 6.374], [2.784, 7.264, 5.482], [4.275, 7.587, 10.433], [1.142, 6.455, 10.012], [7.795, 3.234, 11.468], [3.346, 0.493, 11.656], [0.256, 6.779, 8.705], [1.094, 3.515, 13.082], [1.699, 2.57, 19.956], [2.973, 2.084, 6.786], [9.424, 7.538, 9.193], [0.846, 8.879, 5.14], [8.874, 5.388, 10.575], [8.918, 4.305, 6.129], [3.988, 4.064, 16.091], [3.517, 0.401, 24.57], [10.137, 7.398, 23.107], [6.003, 2.149, 22.807], [8.031, 5.562, 20.558], [6.001, 5.648, 22.814], [8.93, 7.506, 16.632], [5.859, 9.168, 19.484], [4.597, 3.808, 20.97], [7.26, 0.475, 20.671], [7.202, 7.243, 21.128], [0.752, 9.147, 22.814], [2.697, 4.876, 19.172], [0.75, 5.649, 22.82], [4.804, 8.72, 15.441], [2.547, 9.982, 19.384], [2.224, 2.15, 24.199], [8.778, 9.033, 15.324], [8.766, 3.898, 24.575], [8.726, 2.154, 22.611], [7.426, 3.496, 20.462], [4.473, 0.444, 21.036], [3.479, 2.156, 22.615], [9.802, 2.449, 18.578], [10.137, 3.899, 23.104], [3.565, 2.161, 20.454], [6.866, 5.572, 15.189], [0.781, 4.041, 19.112], [7.949, 8.939, 20.677], [6.002, 9.148, 22.811], [9.803, 0.537, 20.864], [8.694, 5.988, 18.748], [3.478, 9.147, 22.618], [3.515, 3.898, 24.573], [8.724, 5.648, 22.618], [2.223, 5.647, 24.203], [9.974, 7.745, 18.449], [4.247, 1.943, 18.615], [6.688, 10.08, 17.915], [2.223, 9.147, 24.202], [8.756, 1.533, 12.807], [8.766, 0.401, 24.565], [8.764, 7.398, 24.577], [7.472, 9.147, 24.199], [9.709, 7.698, 20.526], [10.14, 0.399, 23.098], [6.324, 3.897, 24.624], [3.474, 5.648, 22.617], [7.474, 2.15, 24.195], [3.514, 7.398, 24.572], [4.89, 0.399, 23.1], [6.327, 0.4, 24.624], [1.074, 3.897, 24.63], [4.357, 5.651, 20.134], [7.472, 5.647, 24.202], [4.643, 7.332, 21.135], [4.059, 9.067, 20.31], [1.077, 0.4, 24.625], [1.074, 7.401, 24.634], [6.324, 7.399, 24.627], [4.717, 10.377, 17.105], [6.842, 9.373, 16.059], [4.971, 0.217, 14.598], [4.886, 3.898, 23.099], [8.726, 9.145, 22.616], [7.516, 1.415, 17.998], [9.365, 0.315, 16.29], [0.752, 2.15, 22.811], [4.887, 7.396, 23.101], [9.949, 4.146, 20.707], [2.751, 6.428, 17.564], [2.199, 0.582, 17.331], [0.74, 4.113, 14.566], [2.44, 4.67, 16.129], [1.49, 9.01, 11.829], [2.354, 0.954, 14.434], [8.55, 1.947, 20.381], [3.894, 2.412, 16.154], [3.566, 7.34, 19.05], [6.226, 5.546, 19.349], [7.07, 5.844, 17.253], [5.827, 2.362, 12.991], [4.631, 5.029, 17.196], [10.343, 8.805, 14.078], [8.362, 9.146, 18.696], [3.504, 8.464, 12.171], [3.894, 1.522, 13.681], [7.651, 8.043, 13.751], [0.82, 6.232, 18.108], [1.82, 10.054, 18.228], [9.009, 2.232, 16.686], [4.996, 7.064, 14.113], [7.452, 9.252, 12.276], [0.039, 2.338, 12.85], [9.695, 10.325, 12.061], [3.243, 8.999, 13.965], [2.674, 3.108, 13.035], [8.581, 2.423, 14.788], [1.173, 4.132, 15.836], [3.331, 7.862, 16.361], [7.891, 4.046, 17.096], [0.464, 3.683, 16.893]]}, "run_times": ["melt and quench of 2 cells with the learned potential PET-MAD, 64 runs (173 atoms): 2,401 to 6,276 s each on 4 vCPUs (AMD EPYC, Intel Xeon).", "r²SCAN relaxation, 126 runs (173 atoms): 574 to 7,458 s each on 16 vCPUs (AMD EPYC, Intel Xeon).", "HSE06 single point, 4 runs (173 atoms): 693 to 2,666 s each on 16 vCPUs (AMD EPYC, Intel Xeon)."]}